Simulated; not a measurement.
{"material": "Cmcm ZrGe₂(010) on I4/mmm TiAl₃(001)", "family": "joints between two conductors", "design": {"substrate": "TiAl3", "film": "ZrGe2", "fit": 1}, "method": "One abrupt interface between two stoichiometric slabs in vacuum, at 0 K, with the film strained to the substrate. Indices are on the axes of each space group's standard setting. Each crystal was relaxed beforehand in r²SCAN+rVV10 in VASP. The learned potential PET-MAD ranked its faces and endings, and with D3 chose the arrangement, and but for magnetic metals and some other magnets set the film's thinning and inner displacements and each slab's far face, which DFT holds as they are. r²SCAN+rVV10 in our DFT code (PAW, 480 eV, dipole correction) relaxed up to 6 Å on each side of the interface, and the same atoms of each slab alone, for up to three pairs of endings. The values are those of the pair with the highest work of separation less the cost of its two cuts, which is the potential's less what the bare slabs gain in DFT.", "check_against_measurements": {"summary": "The works were compared with published values for 30 pairs. The 6 pairs of solid elements, whose values rest on estimated surface energies, were 0.27 J/m² off (root mean square), but the 24 of a metal on a carbide, nitride or boride, mostly measured as liquid drops and then raised by 28% (the median by which the solid metals' calculated surface energies exceed their liquids' measured surface tensions), were 1.3 J/m² too high on average, and their differences hardly beat predicting none (1.15 against 1.26 J/m²). The work functions of 41 faces, nearly all of elements, were 0.31 eV off, and 0.11 eV too low on average. Works between other compounds, and the distance, are unchecked. About a fifth of the library was added after this comparison: most of its magnets, ordered alloys and semimetals, every crystal of over 24 atoms, and those with Pr, Nd or a noble gas.", "properties": {"work of separation": {"bar": "missed, with an error in a change of 1.18 J/m², against a bar of 0.45 and 1.44 for predicting no change", "least_change_taken_as_resolved": "1.45 J/m²"}, "contact potential": {"bar": "missed, with an error in a change of 0.41 eV, against a bar of 0.30 and 0.82 for predicting no change", "least_change_taken_as_resolved": "0.45 eV"}}}, "warnings": ["Nothing tests how far the two crystals would react in time, or whether this interface could be grown. Other faces, endings or oxygen contents can give very different values."], "substrate": {"formula": "TiAl3", "space_group": "I4/mmm", "lattice_lengths_A": [3.816, 3.816, 8.548], "face": "(001)", "cells_in_the_ending": 1, "outer_planes_before_relaxing": "TiAl, Al₂ at 2.1 Å", "on_the_relaxed_bare_face": "each element's outermost atom lies at a depth of 0.0 Å for Al and 0.1 Å for Ti", "bare_work_function_eV": 4.35}, "film": {"formula": "ZrGe2", "space_group": "Cmcm", "lattice_lengths_A": [3.81, 15.131, 3.762], "face": "(010)", "cells_in_the_ending": 1, "outer_planes_before_relaxing": "Ge₂, Zr at 2.2 Å, Ge at 2.9 Å", "on_the_relaxed_bare_face": "each element's outermost atom lies at a depth of 0.0 Å for Ge and 2.5 Å for Zr", "note": "The lattice lengths are the unstrained crystal's, and the bare levels the strained film's.", "bare_work_function_eV": 5.28}, "fit": "1 cell of ZrGe₂(010) on 1 of TiAl₃(001), with [100] along [100], in 14.6 Å² and 24 atoms; the film is strained by +1.4% and +0.1% in the plane and −0.5% along its normal", "values": {"work_of_separation_J_per_m2": 4.19, "shortest_distance_across_A": 2.75, "contact_potential_eV": 0.94}, "standard_errors": {"work_of_separation_J_per_m2": 0.07, "contact_potential_eV": 0.48, "shortest_distance_across_A": 0.07}, "definitions": {"work_of_separation_J_per_m2": "The energy to part the interface into two relaxed slabs, with the film still strained.", "shortest_distance_across_A": "The shortest distance between an atom of the substrate and one of the film.", "contact_potential_eV": "The film's work function less the substrate's, on the bare faces that join.", "standard_errors": "Rough allowances for tied endings, a field in a slab, charge in r²SCAN's bands or a semimetal's gap on the k-mesh. They aren't statistical, and leave out the method's own error."}, "search": ["the learned potential PET-MAD, with D3's dispersion, relaxed 48 placings of 6 pairs of endings, and has a work of separation of 4.09 J/m² for this one", "TiAl₃ ends, before relaxing and in one cell of its face, in TiAl, Al₂ at 2.1 Å", "ZrGe₂ ends, before relaxing and in one cell of its face, in Ge₂, Zr at 2.2 Å, Ge at 2.9 Å"], "other_endings": ["in the same DFT with ZrGe₂ ending in Ge, Zr at 0.7 Å, Ge₂ at 2.9 Å, which ranks 0.20 J/m² behind: contact potential −0.03 eV and work of separation 4.06 J/m², with a bare work function of 4.32 eV for ZrGe₂ and Ge–Al nearest across (its joined cell's furthest atom, of Ge, moved 0.14 Å)", "in the same DFT with TiAl₃ ending in Al₂, TiAl at 2.1 Å and ZrGe₂ ending in Ge, Zr at 0.7 Å, Ge₂ at 2.9 Å, which ranks 1.19 J/m² behind: contact potential +0.09 eV and work of separation 3.04 J/m², with a bare work function of 4.24 eV for TiAl₃, a bare work function of 4.32 eV for ZrGe₂ and Ge–Al nearest across (its joined cell's furthest atom, of Al, moved 0.11 Å)", "another pair of endings ties with the first, in this ranking or in the potential's alone, so its values could have come first"], "bonding": "shortest distance across 2.75 Å (Ge–Ti, the film's atom first); contacts within 1.17 times their covalent radii and 0.7 Å of both atoms' shortest: Ge–Ti 27.5 per nm² at 2.75–2.76 Å", "structure": {"cell_A": [[3.816, 0.0, 0.0], [0.0, 3.816, 0.0], [0.0, 0.0, 38.4]], "symbols": "Al Al Ti Al Al Al Ti Al Al Al Ti Al Zr Ge Ge Zr Ge Ge Zr Ge Ge Zr Ge Ge", "substrate_atoms": 12, "positions_from_the_learned_potential_A": [[1.91, 0.0, 6.59], [0.0, 1.91, 6.59], [0.0, 3.81, 8.63], [1.91, 1.91, 8.69], [3.82, 1.91, 10.78], [1.91, 0.0, 10.78], [1.91, 1.91, 12.91], [0.0, 0.0, 12.88], [1.91, 0.0, 15.01], [0.0, 1.91, 15.01], [0.01, 0.0, 17.21], [1.91, 1.91, 16.99], [0.01, 0.01, 31.72], [1.92, 1.91, 31.81], [1.92, 0.01, 29.69], [0.01, 1.92, 28.89], [1.92, 1.92, 26.74], [0.01, 0.01, 26.74], [1.92, 0.01, 24.56], [0.01, 1.92, 23.84], [0.01, 0.01, 22.11], [1.91, 1.92, 21.39], [0.01, 1.92, 19.2], [1.91, 0.01, 19.2]], "relaxed_positions_A": [[1.91, 0.0, 6.59], [0.0, 1.91, 6.59], [0.0, 3.81, 8.63], [1.91, 1.91, 8.69], [3.82, 1.91, 10.78], [1.91, 0.0, 10.78], [1.91, 1.91, 12.91], [0.0, 0.0, 12.88], [1.91, 0.0, 15.01], [0.0, 1.91, 15.01], [0.0, 0.0, 17.23], [1.91, 1.91, 16.96], [0.0, 0.0, 31.72], [1.91, 1.91, 31.82], [1.91, 0.01, 29.69], [0.0, 1.91, 28.9], [1.91, 1.91, 26.75], [0.01, 0.01, 26.75], [1.91, 0.01, 24.57], [0.01, 1.91, 23.85], [0.01, 0.01, 22.12], [1.91, 1.91, 21.42], [0.0, 1.91, 19.22], [1.91, 0.01, 19.22]], "largest_force_eV_per_A": 0.025}, "run_times": ["structure search with the learned potential PET-MAD and D3 (24 atoms): 76 s on 16 vCPUs (AMD EPYC).", "r²SCAN+rVV10 relaxation of a slab in our DFT code, 7 runs (12 to 24 atoms): 15 to 50 s each on 16 vCPUs (AMD EPYC, Intel Xeon).", "r²SCAN+rVV10 single point of a slab in our DFT code, 7 runs (12 to 24 atoms): 4 to 29 s each on 16 vCPUs (AMD EPYC, Intel Xeon)."]}